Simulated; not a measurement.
{"formula": "CuPd2F6", "space_group": "C2/c", "property": "electric field gradients and quadrupole couplings", "method": {"name": "r²SCAN+U+rVV10 (U = 3 eV on Cu)", "program": "dft", "known_error": "In our tests on 74 crystals, none a known magnet or with a U, 83 quadrupole couplings lay typically 10% from the measured ones, but small ones can be far off, and in four salts with nearly degenerate d orbitals Fe's Mössbauer splittings were mostly 1.6 to 3 times too large."}, "notes": ["The gradients are for atoms at rest. Vzz is the tensor's principal value of largest size. A coupling is the size of eQVzz/h, for the isotope's tabulated quadrupole moment Q (Stone, IAEA, INDC(NDS)-0833, 2021). A site's number counts its element's sites in the structure's order.", "The gradients are those of the magnetic state, whose order, uneven filling of the orbitals or slight distortion can give a site a gradient or an asymmetry that the structure's symmetry forbids. Where it makes a site's atoms differ, the largest is given. An NQR line leaves out the hyperfine field of that order, which would split it.", "The remaining notes are on the crystal's structure and ground state.", "In our tests on five chlorides and bromides, the gap in r²SCAN with a U was up to 1.5 eV too narrow. We have tested no fluoride, whose gap may be several eV too narrow.", "r²SCAN+U+rVV10 can choose the wrong magnetic order, or give one to a crystal that really has none.", "Where Cu is beyond divalent, the gap and the moments can be false: r²SCAN with a U gave both to LaCuO₃, whose films are paramagnetic metals (Wang et al., arXiv:2504.07369, 2025)."], "caution": "Some of these results are doubtful; see the notes after them.", "structure": {"cell": {"a": 10.283, "b": 8.503, "c": 5.849, "beta": 109.96}, "sites": [["Cu", "4e", 0, -0.0067, 0.25], ["Pd", "8f", 0.2349, 0.4147, 0.7541], ["F", "8f", 0.1176, 0.4965, 0.9373], ["F", "8f", 0.1244, 0.1621, 0.9341], ["F", "8f", 0.1307, 0.1518, 0.4067]], "relaxed_in": "r²SCAN+U+rVV10 (U = 3 eV on Cu)", "starting_structure": "a calculated one from the Alexandria database"}, "values": {"sites": {"Cu": {"Vzz_1e21_V_per_m2": -12.2, "asymmetry": 0.02, "Vzz_axis": "at 89° to its shortest bond (to F)", "isotope": "63Cu", "quadrupole_coupling_size_MHz": 65.0, "highest_NQR_line_MHz": 32.5}, "Pd": {"Vzz_1e21_V_per_m2": null}, "F1": {"Vzz_1e21_V_per_m2": -15.7, "asymmetry": 0.93}, "F2": {"Vzz_1e21_V_per_m2": 12.0, "asymmetry": 0.88}, "F3": {"Vzz_1e21_V_per_m2": -12.7, "asymmetry": 0.5}}}, "ground_state": {"method": "r²SCAN+U+rVV10", "program": "dft", "energy_above_hull_meV_per_atom": 173, "magnetic_order": "antiferromagnetic", "kind_of_order_is_decided_in_this_method": false}, "notes_on_the_results": {"notes": ["In 10²¹ V/m², Vzz comes out as −33.6 (asymmetry 0.08) at Pd. That isn't given as a value, since it's what is left of large parts that cancel, on which our codes have disagreed.", "By Löwdin's projections, Cu's d orbitals hold 9.23 electrons, and dxy + dx²−y² − (dxz + dyz)/2 − dz² is −0.66, with z along the axis of Vzz. These counts move charge from anions to cations, so they compare only between sites with like neighbours, and to about 0.03 electron. A positive imbalance makes Vzz more positive, but uneven p orbitals, which aren't counted, often outweigh it.", "Where the asymmetry is near 1, Vzz's sign and axis say little.", "The remaining notes are on the crystal's structure and ground state.", "The crystal's relaxation moved far from the starting structure.", "The magnetic order is undecided, since the lowest states are too close to rank with confidence.", "The gap depends on the order: in r²SCAN+U+rVV10 and on the same k-points, another state, with a net moment of 1.0 μB per formula unit, has a gap that is 0.13 eV narrower.", "The electrons with a U may settle in several states, and this is the lowest that a search found in this cell."]}, "run_times": {"this_property": ["r²SCAN+U+rVV10 single point with electric field gradients (18 atoms, 175 k-points, spin-polarised): 78 s on 16 vCPUs (AMD EPYC).", "r²SCAN+U+rVV10 single point (18 atoms, 175 k-points, spin-polarised): 87 s on 16 vCPUs (AMD EPYC).", "Together these used 44 vCPU-minutes."]}}